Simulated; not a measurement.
{"material": "Fm-3m Co(111) on R-3m PtTe(0001)", "family": "joints between two conductors", "design": {"substrate": "PtTe", "film": "Co Fm-3m", "fit": 1}, "method": "One abrupt interface between two stoichiometric slabs in vacuum, at 0 K, with the film strained to the substrate. Indices are on the axes of each space group's standard setting. Each crystal was relaxed beforehand in r²SCAN+rVV10 in VASP. The learned potential PET-MAD ranked its faces and endings, and with D3 chose the arrangement, and but for magnetic metals and some other magnets set the film's thinning and inner displacements and each slab's far face, which DFT holds as they are. r²SCAN+rVV10 in our DFT code (PAW, 480 eV, dipole correction) relaxed up to 6 Å on each side of the interface, and the same atoms of each slab alone, for up to three pairs of endings. The values are those of the pair with the highest work of separation less the cost of its two cuts, which is the potential's less what the bare slabs gain in DFT.", "check_against_measurements": {"summary": "The works were compared with published values for 30 pairs. The 6 pairs of solid elements, whose values rest on estimated surface energies, were 0.27 J/m² off (root mean square), but the 24 of a metal on a carbide, nitride or boride, mostly measured as liquid drops and then raised by 28% (the median by which the solid metals' calculated surface energies exceed their liquids' measured surface tensions), were 1.3 J/m² too high on average, and their differences hardly beat predicting none (1.15 against 1.26 J/m²). The work functions of 41 faces, nearly all of elements, were 0.31 eV off, and 0.11 eV too low on average. Works between other compounds, and the distance, are unchecked. About a fifth of the library was added after this comparison: most of its magnets, ordered alloys and semimetals, every crystal of over 24 atoms, and those with Pr, Nd or a noble gas.", "properties": {"work of separation": {"bar": "missed, with an error in a change of 1.18 J/m², against a bar of 0.45 and 1.44 for predicting no change", "least_change_taken_as_resolved": "1.45 J/m²"}, "contact potential": {"bar": "missed, with an error in a change of 0.41 eV, against a bar of 0.30 and 0.82 for predicting no change", "least_change_taken_as_resolved": "0.45 eV"}}}, "warnings": ["Nothing tests how far the two crystals would react in time, or whether this interface could be grown. Other faces, endings or oxygen contents can give very different values."], "substrate": {"formula": "PtTe", "space_group": "R-3m", "lattice_lengths_A": [3.96, 3.96, 20.328], "face": "(0001)", "cells_in_the_ending": 1, "outer_planes_before_relaxing": "Te, Pt at 1.2 Å, Pt at 2.7 Å", "on_the_relaxed_bare_face": "each element's outermost atom lies at a depth of 0.0 Å for Te and 1.2 Å for Pt", "bare_work_function_eV": 4.78}, "film": {"formula": "Co", "space_group": "Fm-3m", "lattice_lengths_A": [3.502, 3.502, 3.502], "face": "(111)", "cells_in_the_ending": 1, "outer_planes_before_relaxing": "Co, Co at 2.0 Å", "note": "The lattice lengths are the unstrained crystal's, and the bare levels the strained film's.", "bare_work_function_eV": 4.9}, "fit": "7 cells of Co(111) on 3 of PtTe(0001), with [2-31] along [10-10], in 40.7 Å² and 66 atoms; the film is strained by +4.7% and +4.7% in the plane and −5.1% along its normal", "values": {"work_of_separation_J_per_m2": 1.84, "shortest_distance_across_A": 2.41, "contact_potential_eV": 0.12}, "standard_errors": {}, "definitions": {"work_of_separation_J_per_m2": "The energy to part the interface into two relaxed slabs, with the film still strained.", "shortest_distance_across_A": "The shortest distance between an atom of the substrate and one of the film.", "contact_potential_eV": "The film's work function less the substrate's, on the bare faces that join."}, "search": ["the learned potential PET-MAD, with D3's dispersion, relaxed 32 placings, and has a work of separation of 2.48 J/m² for this one", "PtTe ends, before relaxing and in one cell of its face, in Te, Pt at 1.2 Å, Pt at 2.7 Å", "the potential has no spin, and was given Ni in place of Co", "in the search, ferromagnetic Co kept its bulk's structure throughout"], "other_endings": [], "bonding": "shortest distance across 2.41 Å (Co–Te, the film's atom first); contacts within 1.17 times their covalent radii and 0.7 Å of both atoms' shortest: Co–Te 17.2 per nm² at 2.41–2.68 Å", "structure": {"cell_A": [[0.0, 6.859, 0.0], [-5.94, -3.429, 0.0], [0.0, 0.0, 35.84]], "symbols": "Te Pt Pt Te Te Pt Pt Te Te Pt Pt Te Te Pt Pt Te Te Pt Pt Te Te Pt Pt Te Co Co Co Co Co Co Co Co Co Co Co Co Co Co Co Co Co Co Co Co Co Co Co Co Co Co Co Co Co Co Co Co Co Co Co Co Co Co Co Co Co Co", "substrate_atoms": 24, "positions_from_the_learned_potential_A": [[-1.99, 3.43, 6.69], [-3.97, 2.28, 7.92], [-1.98, 1.14, 9.41], [-3.96, 0.0, 10.67], [-3.95, 2.28, 13.42], [-1.97, 1.11, 14.64], [-1.97, 3.39, 16.11], [-3.94, 2.27, 17.5], [-3.97, -0.0, 6.69], [-0.01, 2.28, 7.92], [-3.96, -2.29, 9.41], [-0.0, 0.0, 10.67], [-5.93, -1.15, 13.43], [-3.93, 4.58, 14.64], [-3.98, 0.01, 16.1], [-5.92, -1.15, 17.51], [-0.01, -0.0, 6.69], [-1.99, -1.15, 7.92], [-0.0, 4.57, 9.41], [-1.98, 3.43, 10.67], [-1.97, 5.71, 13.33], [-0.01, 4.58, 14.65], [-5.9, 3.44, 16.11], [-1.97, 5.71, 17.24], [-2.21, 0.3, 29.15], [-3.34, -0.68, 27.23], [-3.62, 0.79, 25.31], [-2.21, 0.3, 23.4], [-3.34, -0.68, 21.48], [-3.62, 0.79, 19.56], [-5.6, -2.64, 29.15], [-0.79, -0.19, 27.23], [-1.07, 1.28, 25.31], [-5.6, -2.64, 23.4], [-0.79, -0.19, 21.48], [-1.07, 1.28, 19.56], [-0.51, 5.2, 29.15], [-1.64, 4.22, 27.23], [-1.92, 5.69, 25.31], [-0.51, 5.2, 23.4], [-1.64, 4.22, 21.48], [-1.92, 5.69, 19.56], [-3.05, 4.71, 29.15], [-4.19, 3.73, 27.23], [-4.47, -1.66, 25.31], [-3.05, 4.71, 23.4], [-4.19, 3.73, 21.48], [-4.47, -1.66, 19.56], [-3.9, 2.26, 29.15], [-5.03, 1.28, 27.23], [-5.32, 2.75, 25.31], [-3.9, 2.26, 23.4], [-5.03, 1.28, 21.48], [-5.32, 2.75, 19.56], [-4.75, -0.19, 29.15], [-5.88, -1.17, 27.23], [-0.23, 3.73, 25.31], [-4.75, -0.19, 23.4], [-5.88, -1.17, 21.48], [-0.23, 3.73, 19.56], [-1.36, 2.75, 29.15], [-2.49, 1.77, 27.23], [-2.77, 3.24, 25.31], [-1.36, 2.75, 23.4], [-2.49, 1.77, 21.48], [-2.77, 3.24, 19.56]], "relaxed_positions_A": [[-1.99, 3.43, 6.69], [-3.97, 2.28, 7.92], [-1.98, 1.14, 9.41], [-3.96, 0.0, 10.67], [-3.94, 2.28, 13.36], [-1.97, 1.12, 14.6], [-1.96, 3.42, 16.05], [-3.94, 2.28, 17.36], [-3.97, -0.0, 6.69], [-0.01, 2.28, 7.92], [-3.96, -2.29, 9.41], [-0.0, 0.0, 10.67], [-5.93, -1.15, 13.37], [-3.94, 4.57, 14.59], [-3.95, -0.01, 16.05], [-5.92, -1.15, 17.38], [-0.01, -0.0, 6.69], [-1.99, -1.15, 7.92], [-0.0, 4.57, 9.41], [-1.98, 3.43, 10.67], [-1.97, 5.7, 13.33], [0.0, 4.57, 14.59], [-5.93, 3.43, 16.05], [-1.97, 5.71, 17.26], [-2.21, 0.3, 29.28], [-3.34, -0.68, 27.36], [-3.62, 0.79, 25.44], [-2.2, 0.3, 23.48], [-3.36, -0.65, 21.51], [-3.61, 0.81, 19.55], [-5.6, -2.64, 29.28], [-0.79, -0.19, 27.36], [-1.08, 1.28, 25.44], [-5.59, -2.63, 23.48], [-0.76, -0.18, 21.51], [-1.06, 1.26, 19.58], [-0.51, 5.2, 29.28], [-1.64, 4.22, 27.36], [-1.92, 5.69, 25.44], [-0.51, 5.2, 23.48], [-1.65, 4.19, 21.51], [-1.92, 5.69, 19.67], [-3.06, 4.71, 29.28], [-4.19, 3.73, 27.36], [-4.47, -1.66, 25.44], [-3.06, 4.72, 23.48], [-4.18, 3.74, 21.47], [-4.47, -1.64, 19.58], [-3.9, 2.26, 29.28], [-5.04, 1.28, 27.36], [-5.32, 2.75, 25.44], [-3.9, 2.26, 23.47], [-5.04, 1.28, 21.48], [-5.31, 2.74, 19.56], [-4.75, -0.19, 29.28], [-5.88, -1.17, 27.36], [-0.23, 3.73, 25.44], [-4.76, -0.18, 23.48], [-5.88, -1.17, 21.5], [-0.25, 3.73, 19.59], [-1.36, 2.75, 29.28], [-2.49, 1.77, 27.36], [-2.77, 3.24, 25.44], [-1.36, 2.74, 23.48], [-2.49, 1.76, 21.47], [-2.79, 3.24, 19.55]], "largest_force_eV_per_A": 0.048}, "run_times": ["structure search with the learned potential PET-MAD and D3 (66 atoms): 92 s on 16 vCPUs (AMD EPYC).", "r²SCAN+rVV10 relaxation of a slab in our DFT code, 3 runs (24 to 66 atoms): 71 to 895 s each on 16 vCPUs (Intel Xeon).", "r²SCAN+rVV10 single point of a slab in our DFT code, 3 runs (24 to 66 atoms): 49 to 808 s each on 16 vCPUs (Intel Xeon)."]}